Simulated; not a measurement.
{"formula": "Ca4DyO(BO3)3", "space_group": "Cm", "property": "piezoelectric response", "method": {"name": "r²SCAN, from the Berry phases and stresses of strained cells, the Born charges and the vibrations at Γ, at 0 K", "program": "our DFT code", "known_error": "In our tests of r²SCAN on three crystals like wurtzite, d₃₃ was 2 to 20% from the measured one, and a soft crystal's coefficients, or those whose electrons' and atoms' parts largely cancel, can be much further off; none of those tests used our PAW files with 4f in the core."}, "notes": ["The coefficients are the independent ones of one domain, in Voigt's notation, with x along a and y in the plane of a and b. e is for a held strain, and d for a free crystal. Both change sign in the inverted crystal.", "The remaining notes are on the crystal's structure and ground state.", "Dy is calculated as trivalent, with its 4f electrons held in the core, so their moment and levels are left out. Its PAW file is pslibrary's, regenerated with an added f projector that was set by agreement with VASP.", "The gap in r²SCAN is usually too narrow, but the 4f levels that are left out, above all Pr's and Tb's, can really lie inside a wide gap, and make the real one narrower still."], "structure": {"cell": {"a": 8.057, "b": 15.962, "c": 3.525, "beta": 101.24}, "sites": [["Ca", "4b", 0, 0.112, 0], ["Ca", "4b", 0.1206, 0.317, 0.3254], ["Dy", "2a", 0.3612, 0, 0.6748], ["B", "2a", 0.7315, 0, 0.372], ["B", "4b", 0.3085, 0.1937, 0.754], ["O", "2a", 0.1896, 0, 0.0958], ["O", "2a", 0.557, 0, 0.2755], ["O", "4b", 0.1498, 0.1727, 0.5572], ["O", "4b", 0.318, 0.4253, 0.4201], ["O", "4b", 0.3304, 0.2681, 0.9526], ["O", "4b", 0.4445, 0.1407, 0.7485]], "relaxed_in": "r²SCAN", "starting_structure": "a calculated one from the Open Quantum Materials Database"}, "values": {"largest_longitudinal_e_C_per_m2": 0.86, "largest_longitudinal_d_pC_per_N": 7.2, "largest_shear_d_pC_per_N": 12.9, "size_of_hydrostatic_d_pC_per_N": 2.6, "largest_longitudinal_g_mV_m_per_N": 69.3, "largest_thickness_coupling_k2_percent": 4.1, "largest_shear_thickness_coupling_k2_percent": 7.1, "largest_clamped_film_e31f_C_per_m2": 0.75, "largest_harvesting_figure_GPa": 5.8, "e_C_per_m2": {"e11": 0.25, "e12": 0.48, "e13": -0.19, "e15": 0.24, "e24": 0.26, "e26": 0.62, "e31": 0.37, "e32": 0.54, "e33": -0.17, "e35": -0.1}, "d_pC_per_N": {"d11": 1.6, "d12": 3.3, "d13": -3.5, "d15": 5.2, "d24": 7.5, "d26": 10.5, "d31": 2.5, "d32": 3.3, "d33": -3.6, "d35": -2.2}, "elastic_constants_GPa": {"C11": 182, "C12": 71.3, "C13": 86.0, "C22": 186, "C23": 72.3, "C33": 170, "C44": 28.2, "C55": 47.0, "C66": 55.7, "C15": 5.4, "C25": 0.7, "C35": 4.5, "C46": 5.1}}, "ground_state": {"method": "r²SCAN", "program": "our DFT code", "energy_above_hull_meV_per_atom": 3, "magnetic_order_without_4f_moments": "none"}, "notes_on_the_results": {"notes": ["The longitudinal e is largest in size along (x, y, z) = (0.58, 0.76, 0.28), at +0.86 C/m². Of that, −0.22 comes from the electrons with the atoms held, and +1.08 from the atoms' shifts.", "A plate's most nearly longitudinal thickness vibration has a coupling k² of up to 4.1%, with the plate's normal along (x, y, z) = (0.58, 0.76, 0.30). Along it, the static permittivity with the cell held is 10.8, and the stiffness against stretching is 184 GPa. A shear thickness vibration's k² is up to 7.1%, with the normal along b. Its motion is along (x, y, z) = (0.98, 0.00, 0.21), with an e of 0.66 C/m² in size and a stiffness at zero field of 56.6 GPa. The static permittivity along that normal is 11.4.", "In a film that its substrate holds in the plane, the transverse coefficient e₃₁,f, which is the charge on its faces for a stretch in the plane, is up to 0.75 C/m² in size, with the film's normal along (x, y, z) = (0.41, 0.00, 0.91). With that normal, e₃₁,f is +0.75 C/m² for a stretch along (x, y, z) = (0.00, 1.00, 0.00), against +0.37 for one across that. Of the +0.75, −0.28 comes from the electrons with the atoms held, and +1.03 from the atoms' shifts. The harvesting figure e₃₁,f²/ε is up to 5.8 GPa, with the normal along (x, y, z) = (0.39, 0.00, 0.92), where the film's relative permittivity is 10.9.", "In size, the largest longitudinal d is 7.2 pC/N, along (x, y, z) = (0.55, 0.78, 0.29). The largest voltage coefficient g of a plate with electrodes on its faces, which is d over the free crystal's permittivity, both along its normal, is 69.3 mV m/N, along (x, y, z) = (0.60, 0.76, 0.27). The largest shear coefficient of any cut is 12.9 pC/N in size, with the field along b, and the shear in a plane that contains the field. The hydrostatic coefficient, which is the polarisation that an equal pressure on all sides gives, is 2.6 pC/N in size."]}, "run_times": {"this_property": ["Our DFT code, r²SCAN DFPT Γ-point phonons, permittivity and Born charges with their ground state (18 atoms, 48 k-points): 8.5 min on 16 vCPUs (AMD EPYC).", "Our DFT code, r²SCAN single point with Berry-phase polarisation, 9 runs (18 atoms, 63 k-points): 19 to 26 s each on 4 vCPUs (AMD EPYC), summing to 3.4 min.", "Together these used 2.5 vCPU-hours."]}}